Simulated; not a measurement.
{"formula": "Hg3Te2Br2", "space_group": "I2_13", "property": "piezoelectric response", "method": {"name": "r²SCAN+rVV10, from the Berry phases and stresses of strained cells, the Born charges and the vibrations at Γ, at 0 K, with the response to a field in r²SCAN", "program": "dft", "known_error": "In our tests of r²SCAN on three crystals like wurtzite, d₃₃ was 2 to 20% from the measured one, and a soft crystal's coefficients, or those whose electrons' and atoms' parts largely cancel, can be much further off."}, "notes": ["The coefficients are the independent ones of one domain, in Voigt's notation, with x along a and y in the plane of a and b. e is for a held strain, and d for a free crystal. Both change sign in the inverted crystal.", "The values leave out spin–orbit coupling.", "The remaining notes are on the crystal's structure and ground state.", "The gap in r²SCAN+rVV10 is typically 20 to 30% too narrow, by our tests."], "caution": "Some of these results are doubtful; see the notes after them.", "values": {"largest_longitudinal_e_C_per_m2": 0.33, "largest_longitudinal_d_pC_per_N": null, "largest_shear_d_pC_per_N": null, "size_of_hydrostatic_d_pC_per_N": 0.0, "largest_longitudinal_g_mV_m_per_N": 98.5, "largest_thickness_coupling_k2_percent": null, "largest_shear_thickness_coupling_k2_percent": null, "largest_clamped_film_e31f_C_per_m2": 0.32, "largest_harvesting_figure_GPa": 0.6, "e_C_per_m2": {"e14": -0.29}, "d_pC_per_N": null, "elastic_constants_GPa": {"C11": 26.5, "C12": 20.8, "C44": 9.8}}, "structure": {"cell": {"a": 9.574}, "sites": [["Hg", "12b", 0.3084, 0, 0.25], ["Te", "8a", 0.2794, 0.2794, 0.2794], ["Br", "8a", 0.0199, 0.0199, 0.0199]], "relaxed_in": "r²SCAN+rVV10", "starting_structure": "a measured one from the Crystallography Open Database"}, "ground_state": {"method": "r²SCAN+rVV10", "program": "dft", "energy_above_hull_meV_per_atom": 0, "magnetic_order": "none"}, "notes_on_the_results": {"notes": ["Strain coefficient, for a free crystal, as calculated but too unsure to count: d₁₄ = −29.2 pC/N.", "The longitudinal e is largest in size along [111], at −0.33 C/m². Of that, +0.03 comes from the electrons with the atoms held, and −0.36 from the atoms' shifts, to which the vibration at 27 cm⁻¹ (54% Hg and 46% Te, by kinetic energy) gives −0.19.", "The coupling k² of a plate's longitudinal thickness vibration is too unsure to count as a result, since a strain or a vibration is so soft that a small error in its stiffness would change it by more than a quarter. A shear thickness vibration's k² is too unsure to count as a result, since a small error in the forces would change it by more than a quarter.", "In a film that its substrate holds in the plane, the transverse coefficient e₃₁,f, which is the charge on its faces for a stretch in the plane, is up to 0.32 C/m² in size, with the film's normal along (x, y, z) = (0.59, 0.59, 0.56). With that normal, e₃₁,f is +0.32 C/m² for a stretch along (x, y, z) = (0.71, −0.71, 0.00), against +0.31 for one across that. Of the +0.32, −0.03 comes from the electrons with the atoms held, and +0.35 from the atoms' shifts, to which the vibration at 27 cm⁻¹ (54% Hg and 46% Te, by kinetic energy) gives +0.18. The harvesting figure e₃₁,f²/ε is up to 0.60 GPa, with the normal along (x, y, z) = (0.59, 0.59, 0.56), where the film's relative permittivity is 18.8.", "The strain coefficients d are too unsure to count one by one, since together they would change by more than a quarter with C₁₁, C₂₂, … C₆₆ each 1 GPa stiffer and the vibrations stiffer by their likely error. Most of that change comes from the vibrations, the lowest of which is at 14 cm⁻¹. So stiffened, the largest longitudinal d would be 12.6 pC/N and the largest shear coefficient would be 21.7 pC/N. A plate's largest voltage coefficient g is less sensitive, and is 98.5 mV m/N in size, with the field along [111]. The crystal isn't polar, so an equal pressure on all sides gives no polarisation.", "Those oversensitive figures came out as follows: the longitudinal k² 1.8%, the shear k² 4.9%, the largest longitudinal d 16.9 pC/N and the largest shear coefficient 29.2 pC/N.", "The lowest vibration at Γ, at 14 cm⁻¹, is too near zero to tell whether the crystal would distort."]}, "run_times": {"this_property": ["r²SCAN+rVV10 finite-difference Γ-point phonons with their ground state (14 atoms, 32 k-points): 5 s on one H100 GPU.", "r²SCAN DFPT permittivity and Born charges with their ground state (14 atoms, 32 k-points, further k-points of its own for the field's response): 1.9 min on 4 vCPUs (Intel Xeon Platinum 8488C).", "r²SCAN+rVV10 single point with Berry-phase polarisation, 3 runs (14 atoms, 3×3×3 k-mesh): 14 to 27 s each on 4 vCPUs (AMD EPYC), summing to 68 s.", "Together these used 12 vCPU-minutes and 5 s of an H100."]}}